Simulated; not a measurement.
{"formula": "Ta3WMo", "space_group": "C2/m", "property": "Bader charges", "method": {"name": "r²SCAN, with Bader's analysis of the density", "program": "our DFT code", "known_error": "In our tests on over 100 crystals, our DFT code's and VASP's mean charges of an element differed by 0.01 e in the median, and by about 0.3 e at most, in perchlorates, where our DFT code's match a calculation with all the electrons."}, "notes": ["Sites are numbered by element in the order of the structure's list, and are given only where an element's atoms differ by 0.05 e or more.", "A Bader charge is not an oxidation state: in a salt it's usually smaller, and in an alloy it also counts how the atoms share the space.", "Our own script averages the atoms' charges, and gives any maximum of the density on a bond between two like atoms of a non-metal or metalloid to those atoms.", "Electrons between the atoms, as in an electride, count as an atom's unless the density has a maximum there.", "The values leave out spin–orbit coupling."], "structure": {"cell": {"a": 13.313, "b": 4.563, "c": 5.648, "beta": 97.82}, "sites": [["Ta", "4i", 0.0063, 0, 0.2514], ["Ta", "4i", 0.2017, 0, 0.6501], ["Ta", "4i", 0.3948, 0, 0.0451], ["W", "4i", 0.4037, 0, 0.5459], ["Mo", "4i", 0.1993, 0, 0.1515]], "relaxed_in": "r²SCAN", "starting_structure": "a calculated one from the Alexandria database"}, "values": {"mean_charges_e": {"Ta": 0.46, "W": -0.82, "Mo": -0.56}, "charges_of_unlike_sites_e": {"Ta1": 0.34, "Ta2": 0.57, "Ta3": 0.46}, "mean_basin_volumes_Å3": {"Ta": 15.9, "W": 19.4, "Mo": 17.7}}, "ground_state": {"method": "r²SCAN", "program": "our DFT code", "energy_above_hull_meV_per_atom": 0, "magnetic_order": "none"}, "run_times": {"this_property": ["Our DFT code, r²SCAN single point with Bader charges (10 atoms, 576 k-points): 25 s on 16 vCPUs (AMD EPYC)."]}}